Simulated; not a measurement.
{"formula": "Mg3Zr", "space_group": "Pm-3m", "property": "relaxed structure and formation energy", "method": {"name": "r²SCAN", "program": "dft", "known_error": "On alloys and other crystals with few anions or none in our tests, it missed measured formation enthalpies by 0.05 eV per atom and volumes by 1.5% on average. Its competing phases and elements may have used any of our builds. Put on one zero, their energies agreed within 0.13 meV per atom in nine of ten, but about one magnetic run in fifty ended in another state."}, "notes": ["A learned potential took the relaxation's first steps, and DFT finished it. No distortion of lower symmetry was looked for, except any that an order of spins or orbitals brings, so the crystal may be unstable against one.", "The hull is built from a list of measured and predicted phases of these elements, in the same method. Most of those were relaxed by a learned potential and then loosely by DFT, which in a few left the potential's cell as it was.", "In our tests the cohesive energies of 22 transition metals missed by 0.4 eV per atom on average, and a compound carries its elements' errors in proportion.", "The states at the Fermi level are averaged over about 0.1 eV.", "The formation energy is relative to hcp Mg and ω-Zr (lower in r²SCAN than its usual form).", "The relaxed crystal is itself among the listed phases, one from the Materials Project.", "r²SCAN can give a metal moments that are too large, or that the real one lacks, and can choose the wrong order."], "structure": {"cell": {"a": 4.456}, "sites": [["Mg", "3c", 0, 0.5, 0.5], ["Zr", "1a", 0, 0, 0]], "relaxed_in": "r²SCAN", "before_relaxation": {"source": "a calculated one from the Materials Project", "space_group": "Pm-3m", "cell": {"a": 4.442}, "sites": [["Mg", "3c", 0, 0.5, 0.5], ["Zr", "1a", 0, 0, 0]]}}, "values": {"formation_energy_eV_per_atom": 0.026, "energy_above_hull_meV_per_atom": 37, "cohesive_energy_eV_per_atom": 2.68, "band_gap_eV": 0.0, "states_at_fermi_level_per_eV_per_atom": 0.71, "unenhanced_sommerfeld_coefficient_mJ_per_K2_per_mol_of_atoms": 1.67, "density_g_per_cm3": 3.08, "volume_Å3_per_atom": 22.12, "magnetic_order": "antiferromagnetic", "kind_of_order_is_decided_in_this_method": true, "net_moment_μB_per_formula_unit": 0.0, "dimensions_of_bonding": 3, "is_polar": false, "nearest_neighbours_Å": {"Mg–Mg": 3.15, "Mg–Zr": 3.15}, "neighbours": {"Mg": "8 Mg at 3.15 Å and 4 Zr at 3.15 Å [cuboctahedron]", "Zr": "12 Mg at 3.15 Å [cuboctahedron]"}, "lowest_mixture_of_other_formulas": [{"formula": "MgZr", "space_group": "P4/nmm", "share_of_atoms": 0.5, "formation_energy_eV_per_atom": -0.023, "structure_is_from": "OQMD"}, {"formula": "Mg", "share_of_atoms": 0.5}], "energy_above_that_mixture_meV_per_atom": 37}, "notes_on_the_results": {"notes": ["Another structure of this formula, one from Alexandria in space group P4/nmm, lies 24 meV per atom below the crystal. That structure has a formation energy of 0.002 eV per atom and 22.8 Å³ per atom, and is listed with 8 atoms in its primitive cell. On its own mesh of k-points, that structure's gap is zero in r²SCAN."]}, "run_times": {"relaxation_and_ground_state": ["r²SCAN single point, 9 runs: from 4 s (4 atoms, 500 k-points, light settings) to 27 s (8 atoms, 432 k-points, spin-polarised, light settings) on 4 vCPUs (Intel Xeon), summing to 1.8 min.", "r²SCAN relaxation (4 atoms, 500 k-points, spin-polarised, 4 steps): 15 s on 4 vCPUs (Intel Xeon).", "r²SCAN relaxation (4 atoms, 2,916 k-points, spin-polarised, 4 steps): 16 s on 16 vCPUs (Intel Xeon).", "r²SCAN single point with band energies (8 atoms, 8×8×8 k-mesh, bands at 68 k-points, spin-polarised): 9 s on 16 vCPUs (Intel Xeon).", "Together these used 15 vCPU-minutes."]}}